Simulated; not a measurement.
{"guest": "Ge", "face": "Rh(111)", "about": "Ge in place of Rh, from the face inwards. That bears on whether it gathers at the face of a growing film of Rh, or is buried in it. The face was cut from the crystal with a = 3.81 Å. In r²SCAN+rVV10 a thinner clean slab has a lower magnetic state, which isn't used.", "method": "Plane-wave PAW DFT in VASP 6.6.1, with its usual datasets at 450 eV. rev-vdW-DF2 made the structures, from the proposals of the learned potential PET-MAD. RPBE, BEEF-vdW and r²SCAN+rVV10 are single points on those, with all lengths scaled to each one's own lattice. The face is an ideal one, in a small cell with no other defect, and energies are electronic unless they say otherwise. The slab is Rh54, 10.9 Å thick with its lowest 18 atoms held, in a cell of 0.56 nm² by 24.5 Å. Its k-mesh is 3×3 for structures and 4×4 shifted for energies, which are extrapolated from a Gaussian smearing of 0.2 eV, and have a dipole correction. The slab's runs have no spin, and each state was tested for a magnet from one start in rev-vdW-DF2. Against rev-vdW-DF2's, lengths are +1.2% in RPBE, +1.2% in BEEF-vdW, -0.3% in r²SCAN+rVV10. The guest is counted from solid Ge, and the atom that it replaces from solid Rh.", "search": "One Rh atom was replaced in each of 3 of its planes. At each site, PET-MAD relaxed 32 starts up to 1.5 Å off the site, and DFT the lowest one or two that stayed within 2.4 Å of it and left the other atoms on theirs. Any structure in which whole planes of the film had slid was set aside, even if lower, since these values are for the unfaulted film. The guest may be lower between the atoms, on top of the face, or where a neighbour has filled the site, none of which is sought here, and nor is any barrier.", "known_errors": ["Our check against measurements, mostly quoted ones, had only lone atoms in pure metals, with no halogen and only two on a lattice site. It added the interstitials' zero-point energies. For the deepest H's energy against the enthalpy of solution in the bulk, in 14 cases (H), rev-vdW-DF2 was off by a mean 0.11 eV (24% of their mean size), and by 21% in the changes between them, which met our mark. The first figure is 42% in RPBE, 52% in BEEF-vdW and 23% in r²SCAN+rVV10. For the face's state against the deepest, beside the enthalpy of segregation, in 15 cases (C, S, Si and H), rev-vdW-DF2 was off by a mean 0.29 eV (23% of their mean size), and by 56% in the changes between them, which missed our mark. The first figure is 25% in RPBE, 25% in BEEF-vdW and 30% in r²SCAN+rVV10. Those on a lattice site were off by 0.70 eV (50%) and 0.75 eV (79%), against measurements that we had marked beforehand as weak.", "In random samples, the differences between a case's states and tops moved by a mean 0.01 eV (1% of their mean size) and at most 0.10 eV, in 174 cases, with two more k-points each way in rev-vdW-DF2. Lone atoms' formation energies then moved by a mean 0.01 eV (1% of their mean size) and at most 0.14 eV, in 171 cases. The Bader charges' grid wasn't tested.", "Our DFT code, a second code with its own datasets, differed on the energies between states and tops by a mean 0.02 eV (1% of their mean size) and at most 0.14 eV, in 122 cases, and in r²SCAN+rVV10 by a mean 0.02 eV (1% of their mean size) and at most 0.15 eV, in 122 cases. It didn't repeat the formation energies.", "On lattice sites, a larger slab moved those differences in rev-vdW-DF2 by a mean 0.11 eV (13% of their mean size) and at most 0.53 eV, in 18 cases, and the formation energies by a mean 0.09 eV (5% of their mean size) and at most 0.59 eV, in 20 cases.", "Between the atoms, a larger slab moved those differences in rev-vdW-DF2 by a mean 0.08 eV (4% of their mean size) and at most 0.37 eV, in 9 cases, and the formation energies by a mean 0.05 eV (4% of their mean size) and at most 0.20 eV, in 9 cases.", "With three times the starts, on the same potential, 1 of 119 states and 1 of 15 tops were new or over 0.05 eV lower."], "sites": [{"site_under_the_outermost_atoms_Å": 0.0, "the_guest_lies": "in the site", "formation_energy_eV": {"rev-vdW-DF2": -1.62, "RPBE": -1.5, "BEEF-vdW": -1.55, "r²SCAN+rVV10": -1.72, "range": "0.22 eV, 14% of their mean size", "signs": "agree"}, "energy_over_that_at_4.3_Å_eV": {"rev-vdW-DF2": -1.08, "RPBE": -0.93, "BEEF-vdW": -0.93, "r²SCAN+rVV10": -1.06, "range": "0.15 eV, 15% of their mean size", "signs": "agree"}, "in_rev-vdW-DF2": {"move_off_the_site_Å": 0.05, "height_over_the_clean_face's_outermost_atoms_Å": 0.05, "nearest_neighbours_Å": {"Rh": [2.69, 2.69, 2.7, 2.7, 2.7, 2.7, 2.7, 2.7, 2.7]}, "bader_charge_e": 0.34, "largest_move_of_a_film_atom_Å": 0.02, "it_and_its_neighbours_Å": "Ge 0.00 0.00 0.05; Rh 1.34 2.34 0.01; Rh 1.35 -2.33 0.01; Rh -2.69 -0.01 0.01; Rh 2.69 -0.01 0.01; Rh -1.34 2.34 0.01; Rh -1.35 -2.33 0.01; Rh 1.34 0.77 -2.16; Rh 0.00 -1.55 -2.16; Rh -1.34 0.77 -2.16"}}, {"site_under_the_outermost_atoms_Å": 2.2, "the_guest_lies": "in the site", "formation_energy_eV": {"rev-vdW-DF2": -0.82, "RPBE": -0.84, "BEEF-vdW": -0.89, "r²SCAN+rVV10": -0.99, "range": "0.17 eV, 19% of their mean size", "signs": "agree"}, "energy_over_that_at_4.3_Å_eV": {"rev-vdW-DF2": -0.27, "RPBE": -0.27, "BEEF-vdW": -0.27, "r²SCAN+rVV10": -0.34, "range": "0.07 eV, 24% of their mean size", "signs": "agree"}, "in_rev-vdW-DF2": {"move_off_the_site_Å": 0.01, "height_over_the_clean_face's_outermost_atoms_Å": -2.14, "nearest_neighbours_Å": {"Rh": [2.63, 2.63, 2.63, 2.68, 2.68, 2.68, 2.68, 2.68, 2.68, 2.7, 2.7, 2.7]}, "bader_charge_e": 0.58, "largest_move_of_a_film_atom_Å": 0.02, "it_and_its_neighbours_Å": "Ge 0.00 0.00 -2.14; Rh -1.33 -0.77 -0.01; Rh 1.33 -0.77 -0.01; Rh 0.00 1.53 -0.01; Rh 1.34 2.32 -2.16; Rh 2.68 0.00 -2.16; Rh -1.34 2.32 -2.16; Rh 1.34 -2.32 -2.16; Rh -2.68 0.00 -2.16; Rh -1.34 -2.32 -2.16; Rh 0.00 -1.55 -4.34; Rh -1.35 0.78 -4.34; Rh 1.35 0.78 -4.34"}}, {"site_under_the_outermost_atoms_Å": 4.3, "the_guest_lies": "in the site", "formation_energy_eV": {"rev-vdW-DF2": -0.54, "RPBE": -0.57, "BEEF-vdW": -0.62, "r²SCAN+rVV10": -0.66, "range": "0.12 eV, 20% of their mean size", "signs": "agree"}, "in_rev-vdW-DF2": {"move_off_the_site_Å": 0.01, "height_over_the_clean_face's_outermost_atoms_Å": -4.35, "nearest_neighbours_Å": {"Rh": [2.68, 2.68, 2.68, 2.68, 2.68, 2.68, 2.7, 2.7, 2.7, 2.7, 2.7, 2.7]}, "bader_charge_e": 0.49, "largest_move_of_a_film_atom_Å": 0.03, "it_and_its_neighbours_Å": "Ge 0.00 0.00 -4.35; Rh 2.68 0.00 -4.34; Rh 1.34 2.32 -4.34; Rh 1.34 -2.32 -4.34; Rh -1.34 2.32 -4.34; Rh -1.34 -2.32 -4.34; Rh -2.68 0.00 -4.34; Rh 1.35 0.78 -6.56; Rh 0.00 -1.56 -6.56; Rh -1.35 0.78 -6.56; Rh 0.00 1.54 -2.13; Rh 1.34 -0.77 -2.13; Rh -1.34 -0.77 -2.13"}}], "run_times": ["rev-vdW-DF2 single points on a crystal at several volumes in VASP, 2 runs (1 to 2 atoms): 361 to 756 s each on 16 vCPUs (AMD EPYC).", "RPBE single points on a crystal at several volumes in VASP, 2 runs (1 to 2 atoms): 28 to 40 s each on 16 vCPUs (AMD EPYC, Intel Xeon).", "BEEF-vdW single points on a crystal at several volumes in VASP, 2 runs (1 to 2 atoms): 242 to 414 s each on 16 vCPUs (AMD EPYC, Intel Xeon).", "r²SCAN+rVV10 single points on a crystal at several volumes in VASP, 2 runs (1 to 2 atoms): 82 to 207 s each on 16 vCPUs (AMD EPYC).", "a search with the learned potential PET-MAD, 4 runs (54 atoms): 41 to 54 s each on 16 vCPUs (AMD EPYC).", "rev-vdW-DF2 relaxation of a slab in VASP, with the learned potential PET-MAD choosing the steps, 5 runs (54 atoms): 1,055 to 1,408 s each on 16 vCPUs (AMD EPYC, Intel Xeon).", "rev-vdW-DF2 single point on a slab in VASP, with Bader's charges by critic2, 4 runs (54 atoms): 624 to 1,162 s each on 16 vCPUs (AMD EPYC, Intel Xeon).", "RPBE, BEEF-vdW and r²SCAN+rVV10 single points on a slab in VASP, 4 runs (54 atoms): 2,144 to 4,284 s each on 16 vCPUs (AMD EPYC, Intel Xeon).", "rev-vdW-DF2 test for spin in VASP, 4 runs (54 atoms): 2,718 to 7,853 s each on 16 vCPUs (AMD EPYC, Intel Xeon)."]}